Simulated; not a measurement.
{"formula": "Ba3CrO5", "space_group": "I4/mcm", "property": "surface energy and band edges", "of": {"face": "(1 1 2)", "termination": "half a plane of Ba, with O at 0.17 Å beneath it as cut"}, "method": {"name": "r²SCAN+U (U = 1 eV on Cr) on a slab", "program": "dft", "known_error": "Magnets with a gap are untested, and on ten faces of other crystals ionisation energies were on average 0.8 eV too low in r²SCAN and 0.4 eV off in HSE06, and up to 1.7 and 1.1 too low. No slab in those tests had a U."}, "notes": ["The slab was started in the crystal's magnetic order, and no other was tried at the face.", "The band edges are the crystal's own, and leave out the face's states in the gap.", "The moments are sizes, for each element's outermost atoms, however deep those lie. Each is within a sphere whose radius is about 0.4 of its atom's shortest bond, so a change in that bond at the face changes the value by that alone.", "The cut leaves half of one plane on each side, and a face that ends in a whole plane can have very different values.", "The cut breaks 29.9 Ba–O (2.65 to 3.03 Å) bonds per nm², for the two new faces together.", "In the slab's middle, the orbitals that have a U started from the crystal's own filling. Near its faces they went on from a thinner slab's, which had started from that too. The free atoms were slightly shaken. The outer ions' other fillings weren't searched, and one may lie lower.", "The slab is bare and stoichiometric. A learned potential (PET-OMat) chose its cut and starting positions, from which r²SCAN+U relaxed it, with its middle held. A reconstruction may have been missed.", "The remaining notes are on the crystal's structure and ground state.", "In our tests on oxides, the gap in r²SCAN with a U missed measured ones by 0.5 eV on average, and was about as often too wide as too narrow.", "r²SCAN+U can choose the wrong magnetic order, or give one to a crystal that really has none."], "structure": {"cell": {"a": 7.285, "c": 11.723}, "sites": [["Ba", "4a", 0, 0, 0.25], ["Ba", "8h", 0.18, 0.68, 0], ["Cr", "4b", 0, 0.5, 0.25], ["O", "4c", 0, 0, 0], ["O", "16l", 0.1357, 0.6357, 0.3424]], "relaxed_in": "r²SCAN+U (U = 1 eV on Cr)", "starting_structure": "a calculated one from the Materials Project", "slab": {"atoms": 90, "thickness_A": 19.3, "surface_cell": {"a": 7.8, "b": 10.3, "gamma": 90.0}}}, "values": {"surface_energy_J_per_m2": 0.75, "ionisation_energy_eV": 1.87, "electron_affinity_eV": 0.09, "filled_surface_states_above_valence_top_eV": 0.1, "tensile_surface_stress_averaged_over_directions_N_per_m": 0.0, "outer_atoms_move_out_from_slab_middle_A": {"Ba": {"least": -0.46, "greatest": -0.27}}, "moment_within_spheres_of_topmost_atoms_μB": {"Cr": 1.46}, "their_moment_within_spheres_in_the_crystal_μB": {"Cr": 1.49}}, "ground_state": {"method": "r²SCAN+U", "program": "dft", "energy_above_hull_meV_per_atom": 0, "magnetic_order": "antiferromagnetic"}, "notes_on_the_results": {"notes": ["A calculation of the band edges in HSE06 failed."]}, "run_times": {"this_property": ["The learned potential PET-OMat, first guess at the structure, which DFT may not use (18 atoms): 8 s on 4 vCPUs (AMD EPYC).", "The learned potential PET-OMat, screening and relaxations of candidate slabs, 3 runs (at most 96 atoms): from 90 s (1 face) to 8.5 min (12 faces) on 16 vCPUs (AMD EPYC), summing to 12 min.", "r²SCAN+U relaxation in a fixed cell, 10 runs (spin-polarised): from 28 s (18 atoms, 42 k-points, 5 steps) to 6.3 min (108 atoms, 6 k-points, cell with vacuum, 8 steps) on 16 vCPUs (AMD EPYC), summing to 27 min.", "r²SCAN+U single point, 11 runs (spin-polarised): from 15 s (18 atoms, 42 k-points) to 3.3 min (90 atoms, 12 k-points, cell with vacuum) on 16 vCPUs (AMD EPYC), summing to 15 min.", "r²SCAN+U single point, 2 runs (18 atoms, spin-polarised): 44 s (42 k-points) and 1.9 min (120 k-points) on 4 vCPUs (AMD EPYC).", "r²SCAN+U single point with band energies, 3 runs (bands at 17 k-points, spin-polarised, cell with vacuum): from 5.0 min (90 atoms, 6 k-points) to 8.5 min (108 atoms, 6 k-points) on 16 vCPUs (AMD EPYC), summing to 21 min.", "r²SCAN+U single point with band energies (18 atoms, 3×3×3 k-mesh, bands at 1 k-point, spin-polarised): 29 s on 4 vCPUs (AMD EPYC).", "HSE06 single point with band energies (18 atoms, 3×3×3 k-mesh, bands at 2 k-points, spin-polarised): 46 s on 16 vCPUs (AMD EPYC).", "HSE06 single point, 2 runs (spin-polarised, cell with vacuum): 25 min (72 atoms, 2 k-points) and 1.8 h (54 atoms, 6 k-points) on 32 vCPUs (AMD EPYC).", "HSE06 single point, unfinished (54 atoms, 4 k-points, spin-polarised, cell with vacuum): 13 h on 16 vCPUs (AMD EPYC).", "Together these used 292 vCPU-hours.", "These runs were for 3 cuts of its faces together."]}}